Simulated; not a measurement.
{"property": "core-level binding energies and their shifts (XPS)", "molecule": "Sn(acac)2", "molecule_name": "bis(acetylacetonato)tin", "structure_from": "One conformer of a single free molecule, which r²SCAN+rVV10 in our DFT code relaxed from the learned potential OrbMol's. Some such vapours are largely dimers, and some of these compounds may never have been made.", "series": ["Core levels of compounds of Sn, as free molecules, changing the ligands", "Core levels of the compounds M(acac)2, as free molecules, changing the central atom M"], "definition": "A binding energy is the energy that takes one electron out of that atom's core shell, with the other electrons relaxed and the nuclei held, as in the main line of an X-ray photoelectron spectrum (XPS). It counts from the vacuum level. A shift is this line less the other, so that a positive one is a higher binding energy. Its initial-state part is the change in the depth of the shell's Kohn–Sham level without a hole, and its final-state part is the rest, which is negative where the hole is better screened. Satellites, multiplets and vibrations are left out.", "method": "Plane-wave PAW DFT in VASP 6.6.1, in r²SCAN, HSE06, RPBE and PBEsol, all on that one structure, with a cutoff of 450 eV, real-space projectors, Gaussian smearing of 0.05 eV and a cube 20 Å wide, with the Coulomb kernel cut off. The PAW files are Sn_d, C, O and H. Each energy is the difference of two self-consistent total energies, with and without the hole (ΔSCF). The hole is spherical and has no spin, and the rest of the core is frozen. The runs have no spin. The electron leaves the molecule. With a hole the bands' fillings are held, with few or no empty bands, so VASP's warnings of too few bands and of their order are expected. The energy is minimised until a step gains under 3 meV, or for at most 40 steps (twice, if those still gain over 30), in PBEsol from the ground state's orbitals, and then in each other functional from the last one's. That aims at the state which grows out of the ground state, though where the hole pulls an empty level down, electrons can drift into it. Charges are Bader's, from critic2, and count the hole's own. They're only a rough guide to a shift, since a hole makes its atom's basin swell, and the border between two atoms of one element moves easily.", "scale": "The calculation gives only differences, so each functional is made to match one measured line of each element, which no shift depends on: Sn 3d5/2 at 484.9 eV from the Fermi level in white tin (as given by the X-Ray Data Booklet), with HSE06 made to match r²SCAN on SnMe4 gas instead; C 1s at 290.84 eV in CH4 gas (as given by Wang and Chong, 2025); O 1s at 539.9 eV in H2O gas (as given by Ozaki et al., 2016). ", "known_errors": "Our lab check was on free molecules. r²SCAN missed 90 measured shifts between two gases or two atoms of one by 0.14 eV on average, or 7% of their mean size (HSE06 by 0.16 eV, RPBE by 0.21 eV and PBEsol by 0.17 eV), and by 0.8 at most, and had the right sign in 86 of the 86 of 0.2 eV or more. That met our own marks. The scale of Sn is set in a metallic crystal, and carries over to other materials less well. On such scales r²SCAN's binding energies of gases were off from measurements by -0.1 to +0.1 eV for Sn, -1.2 to -0.3 eV for Ti, -1.1 to -0.3 eV for Cr, +0.3 to +0.4 eV for Fe and +0.2 to +0.9 eV for Co (at most 0.3%), and no other element was tested. A distance between such a line and another element's has that error too, and shifts between like compounds should be surer. On the molecules by which we chose the PAW files, r²SCAN's shifts differed on average from those of all-electron PySCF, whose whole core relaxes, by 0.03 eV for Sn (1%; 5 molecules; 0.17 eV in the final-state part alone), 0.05 eV for C (1%; 10 molecules; 0.03 eV in the final-state part alone) and 0.03 eV for O (2%; 8 molecules; 0.05 eV in the final-state part alone). A line also depends on its structure: bonds 0.02 Å shorter moved one molecule's Hf 4f by 0.22 eV.", "lines": [{"line": "Sn 3d5/2", "atom": "Sn1", "which_is": "Sn bonded to 4 O", "atoms_like_it_with_itself": 1, "bond_lengths_ang": {"O": [2.15, 2.15, 2.26, 2.26]}, "binding_energy_eV": {"r²SCAN": 491.93, "HSE06": 492.02, "RPBE": 491.72, "PBEsol": 491.78}, "shifts": [{"from": "free SnMe4's Sn bonded to 4 C", "eV": {"r²SCAN": 0.65, "HSE06": 0.74, "RPBE": 0.59, "PBEsol": 0.59}, "initial-state_part_in_r²SCAN_eV": 0.42, "final-state_part_in_r²SCAN_eV": 0.23}], "in_r²SCAN": {"bader_charge_without_and_with_the_hole_e": [1.44, 1.97]}}, {"line": "C 1s", "atom": "C2", "which_is": "C bonded to 3 H and C", "atoms_like_it_with_itself": 4, "bond_lengths_ang": {"H": [1.09, 1.09, 1.09], "C": [1.5]}, "binding_energy_eV": {"r²SCAN": 290.55, "HSE06": 290.59, "RPBE": 290.45, "PBEsol": 290.54}, "shifts": [{"from": "free CH4's C bonded to 4 H", "eV": {"r²SCAN": -0.29, "HSE06": -0.25, "RPBE": -0.39, "PBEsol": -0.3}, "initial-state_part_in_r²SCAN_eV": 0.56, "final-state_part_in_r²SCAN_eV": -0.85}], "in_r²SCAN": {"bader_charge_without_and_with_the_hole_e": [0.04, -1.1], "range_of_the_like_atoms'_initial-state_shifts_from_this_one_eV": [0.0, 0.09]}}, {"line": "C 1s", "atom": "C3", "which_is": "C bonded to O and 2 C", "atoms_like_it_with_itself": 4, "bond_lengths_ang": {"O": [1.26], "C": [1.41, 1.5]}, "binding_energy_eV": {"r²SCAN": 292.3, "HSE06": 292.48, "RPBE": 292.02, "PBEsol": 292.25}, "shifts": [{"from": "free CH4's C bonded to 4 H", "eV": {"r²SCAN": 1.46, "HSE06": 1.64, "RPBE": 1.18, "PBEsol": 1.41}, "initial-state_part_in_r²SCAN_eV": 2.92, "final-state_part_in_r²SCAN_eV": -1.46}], "in_r²SCAN": {"bader_charge_without_and_with_the_hole_e": [0.8, -0.32], "range_of_the_like_atoms'_initial-state_shifts_from_this_one_eV": [-0.01, 0.1]}}, {"line": "O 1s", "atom": "O4", "which_is": "O bonded to C and Sn", "atoms_like_it_with_itself": 4, "bond_lengths_ang": {"C": [1.26], "Sn": [2.26]}, "binding_energy_eV": {"r²SCAN": 536.69, "HSE06": 536.62, "RPBE": 536.56, "PBEsol": 536.78}, "shifts": [{"from": "free H2O's O bonded to 2 H", "eV": {"r²SCAN": -3.21, "HSE06": -3.28, "RPBE": -3.34, "PBEsol": -3.12}, "initial-state_part_in_r²SCAN_eV": -0.46, "final-state_part_in_r²SCAN_eV": -2.75}], "in_r²SCAN": {"bader_charge_without_and_with_the_hole_e": [-1.23, -0.74], "range_of_the_like_atoms'_initial-state_shifts_from_this_one_eV": [-0.01, 0.32]}}, {"line": "C 1s", "atom": "C5", "which_is": "C bonded to H and 2 C", "atoms_like_it_with_itself": 2, "bond_lengths_ang": {"H": [1.08], "C": [1.39, 1.41]}, "binding_energy_eV": {"r²SCAN": 289.57, "HSE06": 289.55, "RPBE": 289.45, "PBEsol": 289.65}, "shifts": [{"from": "free CH4's C bonded to 4 H", "eV": {"r²SCAN": -1.27, "HSE06": -1.29, "RPBE": -1.39, "PBEsol": -1.19}, "initial-state_part_in_r²SCAN_eV": 0.25, "final-state_part_in_r²SCAN_eV": -1.52}], "in_r²SCAN": {"bader_charge_without_and_with_the_hole_e": [0.02, -1.25]}}], "agreement_of_the_functionals": {"shifts_whose_sign_they_agree_on": 5, "shifts_whose_sign_they_disagree_on": 0, "their_mean_span": "0.23 eV, or 17% of the shifts' mean size"}, "structure": {"about": "In Å. The atoms with lines are numbered.", "atoms": ["Sn1 0.00 0.00 0.00", "C2 2.08 -3.78 -1.31", "C3 1.94 -2.34 -0.92", "O4 0.94 -2.05 -0.20", "C5 0.53 1.65 -3.05", "C 4.15 0.77 -1.33", "C 2.96 -0.08 -0.96", "O 2.06 0.54 -0.30", "C 2.92 -1.42 -1.33", "H 4.59 1.18 -0.42", "H 3.80 1.61 -1.93", "H 4.90 0.21 -1.88", "H 3.75 -1.79 -1.91", "H 2.02 -4.40 -0.42", "H 3.00 -3.99 -1.85", "H 1.22 -4.05 -1.94", "C 0.35 -0.46 -4.38", "C 0.23 0.29 -3.09", "O -0.17 -0.41 -2.10", "C 0.31 2.49 -1.94", "C 0.60 3.96 -2.07", "O -0.13 2.10 -0.83", "H 0.67 0.17 -5.21", "H -0.62 -0.91 -4.63", "H 1.05 -1.28 -4.25", "H 0.88 2.11 -3.97", "H 0.89 4.25 -3.07", "H -0.28 4.53 -1.75", "H 1.40 4.21 -1.37"]}, "run_times": ["the ground state of a molecule in VASP, in PBEsol and then RPBE and then r²SCAN and then HSE06 (29 atoms): 499 s on 16 vCPUs (AMD EPYC).", "a core hole of a molecule in VASP, in PBEsol and then RPBE and then r²SCAN and then HSE06, 5 runs (29 atoms): 422 to 652 s each on 16 vCPUs (AMD EPYC, Intel Xeon)."]}